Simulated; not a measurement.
{"material": "amorphous SiO₂/largely crystalline HfO₂ with an oxide layer of Ge, at 3.6×10¹⁴ cations/cm²", "family": "thinner and thicker dipole layers between amorphous silica and largely crystalline hafnia", "design": {"dopant": "Ge", "codopant": null, "share": 50, "cations": 4}, "added_cations_1e14_per_cm2": {"Ge": 3.63}, "method": "Learned potentials made this structure. NEP89 quenched the two films, and PET-MAD relaxed them, and then, with every mass set to 25 u, melted the middle of the stack at 5000 K, held it at 3200 K for 4.5 ps, cooled it to 1400 K in 9 ps and then to 100 K, and relaxed it. r²SCAN at 500 eV (PAW, Γ point, dipole correction) then relaxed it for up to 12 steps, towards 0.12 eV/Å. Atoms tagged 0 stayed where the potentials put them, and those tagged 2 moved as one body. The undoped stacks' and crystalline oxides' values were calculated beforehand in the DFT code, with the same PAW files. A threshold shift is the vacuum step of a blank, which is the same stack with a layer of HfO₂, less this stack's. The blank's layer has as many cations as this one. What HSE06 adds to the blank is taken from a blank with eight. No cell was tested for whether bonds still join the silica to the hafnia.", "check_against_measurements": "At this dose the method failed its check. With La, Al and Y, mean shifts from the blank were 0.165 V off, where predicting no shift gives 0.166, though the three came out in the measured order. From the stack with no layer, which wasn't the check's zero, they were 0.05 V off. The measured values were interpolated or scaled from other doses, and the other elements and quantities are unchecked at this one. No measured shift was compared for Ge.", "limits": "There is no silicon channel, gate metal or fixed charge, and the layer was put at the interface by hand. The potentials have no explicit long-range electrostatics. PET-MAD's energies favour large dipoles more than r²SCAN's do, so it probably exaggerates differences between layers. The slab's free faces can set its gap. The melt's height is fixed by an assumed volume for each oxide, which the added thickness mostly repeats.", "note": "This is one small glass. Its step scatters from glass to glass by 0.6 to 1.2 V, depending on the layer, so only the mean of many is a prediction. A state's shares are as the DFT code divides it among the atoms, and another division would give other shares.", "zero_of_the_shifts": "The blank only adds HfO₂ to HfO₂, which should shift nothing, yet its vacuum step lies 0.21 ± 0.05 V from that of the stack with no layer, for an unknown cause. So the zero of these shifts is unsure by about that much, and those from the blank were mostly more negative than the measured ones.", "threshold_shift_of_all_cells_V": {"mean": 0.013, "standard_error": 0.075, "cells": 125, "mean_from_the_stack_with_no_layer": 0.232}, "r2SCAN": {"vacuum_step_hafnia_less_silica_eV": -1.158, "slab_gap_eV": 4.319, "highest_filled_state_shares": {"Si": 0.0, "O": 0.95, "Hf": 0.05, "Ge": 0.0}, "lowest_empty_state_shares": {"Si": 0.04, "O": 0.58, "Hf": 0.25, "Ge": 0.13}, "threshold_shift_V": 0.47, "largest_force_left_eV_per_angstrom": 0.1, "dopants": {"Ge": {"effective_coordination_number": 3.96, "oxygen_bond_angstrom": 1.77, "share_of_its_oxygens_on_Si": 0.5, "share_of_its_oxygens_on_Hf": 0.56}}, "Si_O_Si_bridges": 39, "oxygens_on_one_Si": 19, "O_O_bonds": 0}, "structure_from_the_learned_potentials": {"cell_angstrom": [10.5, 10.5, 28.0], "elements": "Si O O O O O O O O O Si O Si O O Si Si Si O O O O Si O O O O O Si O O Si O O O Si Si O O O O O O O O Si O Si O O Si Si Si O Si Si Si Si O O Si O O Si O O O Si O O Si O O O Hf Hf Hf O O Hf Hf O O O O Hf O O O Hf O O Hf O O O Hf O O Hf Hf Hf O Hf O O O O Hf O Hf O O O Hf Hf O O O O Hf O Hf O Hf O O O O Hf O O O O O O O Hf O O O O Hf Hf O O Ge O O Ge O O O O Ge Ge", "tags": "101111111000101100001001001001001111110001001000101111111000110011000111211211111111222211121212121221211221222221112122212122121222112111211222111111111111", "positions_angstrom": [[7.023, 7.175, 13.136], [1.604, 3.578, 8.675], [8.731, 1.628, 9.908], [0.543, 2.554, 10.835], [6.535, 3.213, 14.442], [7.984, 9.608, 9.788], [8.362, 7.193, 14.137], [4.226, 6.028, 10.934], [5.345, 9.402, 10.538], [5.848, 6.997, 9.038], [1.526, 3.075, 7.142], [8.261, 9.441, 5.411], [7.861, 1.927, 11.259], [1.726, 1.472, 7.077], [10.01, 6.944, 11.845], [10.015, 6.683, 10.258], [8.939, 3.014, 6.057], [4.393, 4.19, 7.084], [9.164, 0.213, 7.534], [5.529, 4.785, 6.026], [4.085, 4.08, 12.734], [5.599, 0.946, 6.239], [9.341, 0.075, 5.916], [4.662, 1.065, 13.007], [7.541, 5.536, 7.595], [2.897, 3.779, 6.478], [2.023, 0.755, 17.04], [0.413, 10.182, 5.654], [8.28, 0.438, 8.854], [0.392, 10.44, 10.268], [4.138, 5.215, 8.317], [7.196, 8.347, 6.043], [10.414, 5.125, 9.935], [3.539, 5.748, 15.509], [0.549, 7.805, 9.677], [7.383, 2.43, 15.546], [1.247, 9.266, 9.505], [0.184, 2.77, 15.017], [1.435, 9.415, 7.894], [3.192, 10.084, 6.006], [8.231, 4.339, 5.354], [7.218, 0.5, 11.786], [5.116, 2.912, 7.78], [6.744, 0.899, 8.569], [8.512, 6.817, 9.672], [7.1, 5.345, 6.036], [7.702, 2.66, 7.081], [7.386, 6.855, 8.539], [2.696, 9.594, 10.171], [7.171, 6.848, 5.355], [0.996, 3.932, 10.123], [4.41, 6.388, 9.358], [3.256, 0.263, 13.01], [7.15, 8.382, 12.057], [4.108, 9.196, 9.511], [3.255, 5.217, 11.96], [6.901, 9.584, 11.029], [1.708, 10.411, 6.638], [7.702, 8.119, 7.572], [9.097, 1.572, 5.265], [5.276, 2.514, 17.768], [2.549, 6.103, 13.165], [4.488, 10.1, 8.235], [6.295, 1.896, 7.378], [3.588, 7.718, 9.014], [2.377, 0.964, 11.826], [5.653, 8.899, 6.061], [4.717, 10.113, 6.626], [10.487, 3.394, 6.568], [2.144, 4.534, 11.058], [0.824, 1.057, 11.394], [10.484, 0.778, 12.778], [4.682, 5.945, 22.735], [3.479, 5.911, 18.222], [1.24, 4.761, 14.804], [6.121, 9.448, 21.208], [10.255, 2.636, 17.288], [6.318, 1.715, 16.576], [4.967, 0.886, 18.181], [7.127, 0.447, 18.337], [2.334, 7.748, 18.617], [10.324, 4.737, 13.369], [6.502, 2.609, 18.948], [0.141, 6.05, 15.567], [2.241, 5.947, 22.683], [0.871, 2.448, 21.203], [9.933, 9.447, 22.734], [5.006, 0.698, 20.917], [3.594, 9.22, 18.617], [5.522, 2.793, 12.807], [9.284, 0.992, 18.026], [10.255, 7.698, 20.92], [3.671, 7.545, 14.2], [5.007, 7.696, 20.921], [2.468, 0.688, 14.376], [10.257, 4.198, 20.919], [10.042, 9.499, 17.588], [2.241, 2.448, 22.676], [5.654, 7.163, 16.874], [8.787, 4.196, 22.312], [6.124, 2.447, 21.213], [10.123, 6.189, 17.5], [9.933, 5.947, 22.734], [7.157, 7.659, 18.208], [6.342, 9.338, 19.147], [5.006, 4.196, 20.92], [2.282, 0.695, 20.721], [1.339, 4.084, 16.823], [0.872, 5.948, 21.208], [2.241, 9.451, 22.681], [3.534, 4.195, 22.309], [7.492, 2.45, 22.69], [7.534, 4.193, 20.727], [5.565, 7.212, 13.812], [7.558, 4.426, 18.404], [2.251, 4.199, 18.63], [7.534, 0.703, 20.728], [5.61, 4.163, 17.172], [7.533, 7.697, 20.727], [4.682, 9.446, 22.732], [3.535, 0.696, 22.306], [8.096, 5.974, 17.23], [6.121, 5.946, 21.21], [8.388, 1.341, 14.858], [3.536, 7.696, 22.31], [7.491, 9.451, 22.681], [9.226, 7.79, 18.396], [2.284, 4.199, 20.722], [1.013, 9.542, 19.097], [8.786, 7.697, 22.31], [9.935, 2.446, 22.732], [10.255, 0.697, 20.916], [0.929, 7.815, 17.259], [3.735, 2.883, 18.269], [4.682, 2.445, 22.735], [6.438, 5.94, 19.147], [1.094, 2.512, 18.988], [3.012, 0.558, 18.72], [7.492, 5.948, 22.683], [8.301, 3.262, 16.607], [1.064, 5.926, 19.075], [2.284, 7.697, 20.726], [0.871, 9.447, 21.207], [8.787, 0.697, 22.311], [6.549, 2.868, 11.129], [0.192, 9.919, 15.749], [1.922, 10.15, 15.65], [7.91, 9.505, 17.215], [2.935, 8.709, 15.662], [4.666, 5.748, 16.881], [8.687, 2.654, 12.472], [3.418, 9.146, 13.01], [9.608, 4.248, 18.358], [7.479, 5.723, 12.436], [9.657, 1.945, 13.779], [9.169, 5.992, 13.057]]}, "structure_after_r2SCAN": {"cell_angstrom": [10.5, 10.5, 28.0], "elements": "Si O O O O O O O O O Si O Si O O Si Si Si O O O O Si O O O O O Si O O Si O O O Si Si O O O O O O O O Si O Si O O Si Si Si O Si Si Si Si O O Si O O Si O O O Si O O Si O O O Hf Hf Hf O O Hf Hf O O O O Hf O O O Hf O O Hf O O O Hf O O Hf Hf Hf O Hf O O O O Hf O Hf O O O Hf Hf O O O O Hf O Hf O Hf O O O O Hf O O O O O O O Hf O O O O Hf Hf O O Ge O O Ge O O O O Ge Ge", "tags": "101111111000101100001001001001001111110001001000101111111000110011000111211211111111222211121212121221211221222221112122212122121222112111211222111111111111", "positions_angstrom": [[6.992, 7.216, 13.111], [1.604, 3.578, 8.675], [8.732, 1.653, 9.872], [0.521, 2.615, 10.832], [6.516, 3.327, 14.334], [7.992, 9.618, 9.792], [8.325, 7.22, 14.114], [4.214, 6.081, 10.91], [5.338, 9.403, 10.528], [5.848, 6.997, 9.038], [1.526, 3.075, 7.142], [8.261, 9.441, 5.411], [7.832, 1.975, 11.194], [1.726, 1.472, 7.077], [10.001, 6.988, 11.833], [10.0, 6.718, 10.249], [8.939, 3.014, 6.057], [4.393, 4.19, 7.084], [9.164, 0.213, 7.534], [5.529, 4.785, 6.026], [4.02, 4.159, 12.73], [5.599, 0.946, 6.239], [9.341, 0.075, 5.916], [4.649, 1.198, 12.95], [7.541, 5.536, 7.595], [2.897, 3.779, 6.478], [1.867, 0.835, 16.934], [0.413, 10.182, 5.654], [8.28, 0.438, 8.854], [0.401, 10.494, 10.224], [4.138, 5.215, 8.317], [7.196, 8.347, 6.043], [10.396, 5.165, 9.9], [3.446, 5.813, 15.433], [0.528, 7.839, 9.673], [7.329, 2.514, 15.439], [1.242, 9.287, 9.501], [0.131, 2.816, 14.954], [1.435, 9.415, 7.894], [3.192, 10.084, 6.006], [8.231, 4.339, 5.354], [7.176, 0.56, 11.731], [5.116, 2.912, 7.78], [6.744, 0.899, 8.569], [8.492, 6.839, 9.683], [7.1, 5.345, 6.036], [7.702, 2.66, 7.081], [7.386, 6.855, 8.539], [2.691, 9.565, 10.185], [7.171, 6.848, 5.355], [0.977, 3.979, 10.103], [4.404, 6.407, 9.331], [3.262, 0.364, 12.961], [7.15, 8.441, 12.065], [4.101, 9.195, 9.504], [3.22, 5.301, 11.928], [6.89, 9.618, 11.016], [1.708, 10.411, 6.638], [7.702, 8.119, 7.572], [9.097, 1.572, 5.265], [5.194, 2.608, 17.641], [2.519, 6.238, 13.088], [4.488, 10.1, 8.235], [6.295, 1.896, 7.378], [3.589, 7.729, 8.956], [2.373, 1.023, 11.763], [5.653, 8.899, 6.061], [4.717, 10.113, 6.626], [10.487, 3.394, 6.568], [2.114, 4.612, 11.029], [0.814, 1.109, 11.355], [10.474, 0.817, 12.733], [4.607, 6.05, 22.616], [3.406, 6.014, 18.135], [1.203, 4.824, 14.742], [6.045, 9.553, 21.09], [10.188, 2.717, 17.185], [6.237, 1.819, 16.451], [4.868, 0.986, 18.048], [7.039, 0.54, 18.205], [2.242, 7.876, 18.492], [10.279, 4.769, 13.311], [6.413, 2.706, 18.828], [0.103, 6.128, 15.469], [2.165, 6.052, 22.565], [0.795, 2.552, 21.084], [9.857, 9.551, 22.616], [4.931, 0.802, 20.798], [3.478, 9.361, 18.519], [5.502, 2.917, 12.707], [9.2, 1.08, 17.91], [10.18, 7.802, 20.802], [3.639, 7.644, 14.15], [4.932, 7.801, 20.803], [2.46, 0.784, 14.32], [10.181, 4.302, 20.8], [9.946, 9.596, 17.449], [2.165, 2.552, 22.558], [5.55, 7.264, 16.753], [8.711, 4.3, 22.193], [6.048, 2.551, 21.095], [10.04, 6.285, 17.388], [9.857, 6.051, 22.616], [7.075, 7.76, 18.084], [6.266, 9.439, 19.025], [4.931, 4.3, 20.802], [2.206, 0.799, 20.603], [1.266, 4.165, 16.731], [0.796, 6.052, 21.09], [2.165, 9.555, 22.563], [3.459, 4.299, 22.191], [7.416, 2.554, 22.572], [7.459, 4.297, 20.609], [5.522, 7.248, 13.758], [7.484, 4.518, 18.29], [2.176, 4.312, 18.524], [7.458, 0.807, 20.609], [5.537, 4.262, 17.056], [7.458, 7.801, 20.608], [4.606, 9.551, 22.614], [3.459, 0.8, 22.188], [8.017, 6.067, 17.115], [6.045, 6.05, 21.092], [8.322, 1.405, 14.773], [3.46, 7.8, 22.192], [7.416, 9.555, 22.563], [9.132, 7.894, 18.276], [2.209, 4.303, 20.604], [0.902, 9.632, 18.98], [8.71, 7.801, 22.192], [9.859, 2.55, 22.613], [10.18, 0.801, 20.798], [0.828, 7.919, 17.141], [3.654, 2.996, 18.131], [4.606, 2.549, 22.617], [6.358, 6.039, 19.024], [1.034, 2.6, 18.882], [2.901, 0.699, 18.597], [7.416, 6.052, 22.565], [8.239, 3.346, 16.501], [0.982, 6.036, 18.952], [2.208, 7.801, 20.608], [0.796, 9.552, 21.088], [8.711, 0.801, 22.193], [6.537, 2.938, 11.031], [0.096, 9.986, 15.594], [1.827, 10.226, 15.536], [7.813, 9.603, 17.075], [2.842, 8.786, 15.603], [4.588, 5.831, 16.791], [8.658, 2.693, 12.408], [3.451, 9.251, 12.978], [9.532, 4.34, 18.252], [7.448, 5.773, 12.394], [9.619, 1.982, 13.714], [9.135, 6.039, 13.023]]}, "run_times": ["melt and quench of 2 cells with the learned potential PET-MAD, 64 runs (156 atoms): 2,518 to 5,607 s each on 4 vCPUs (AMD EPYC, Intel Xeon).", "r²SCAN relaxation, 128 runs (156 atoms): 89 to 1,239 s each on 16 vCPUs (AMD EPYC, Intel Xeon).", "HSE06 single point, 3 runs (156 atoms): 444 to 1,556 s each on 16 vCPUs (AMD EPYC, Intel Xeon)."]}